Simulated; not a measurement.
{"formula": "La6PtAs2Se3", "space_group": "C2/m", "property": "plasma frequency and Fermi velocity", "method": {"name": "r²SCAN+rVV10", "program": "The DFT code and BoltzTraP2 26.3.1", "known_error": "In our tests on 28 metals, its plasma frequencies missed the measured ones by 13% in the median and were mostly too high, most of all in the magnets Fe and FeSn, at 1.7 and 2.6 times the measured."}, "notes": ["BoltzTraP2 interpolated the bands from 1171 irreducible k-points. The sums over the Fermi surface are at 300 K, without spin–orbit coupling. The plasma frequency is Drude's, unscreened. All electrons are taken to have one mean free path λ, which isn't calculated. Correlations that make electrons heavier are left out.", "These are the figures of the magnetic order that is given, and can change much with that order."], "caution": "The crystal's structure or ground state is in some doubt; see the notes after the results.", "values": {"plasma_frequency_eV": 2.07, "rms_fermi_velocity_1e5_m_per_s": 2.96, "resistivity_times_mean_free_path_1e-16_ohm_m2": 38.4, "lowest_plasma_frequency_eV": 1.41, "highest_plasma_frequency_eV": 2.36, "resistivity_times_mean_free_path_along_best_axis_1e-16_ohm_m2": 29.9, "resistivity_times_mean_free_path_along_worst_axis_1e-16_ohm_m2": 67.5, "spin_polarisation_of_current_percent": 11}, "structure": {"cell": {"a": 18.927, "b": 4.279, "c": 8.713, "beta": 103.38}, "sites": [["La", "4i", 0.1651, 0, 0.0882], ["La", "4i", 0.1685, 0, 0.5783], ["La", "4i", 0.4985, 0, 0.7617], ["Pt", "2a", 0, 0, 0], ["As", "4i", 0.3333, 0, 0.6658], ["Se", "2c", 0, 0, 0.5], ["Se", "4i", 0.3318, 0, 0.167]], "relaxed_in": "r²SCAN+rVV10", "starting_structure": "a calculated one from the Alexandria database"}, "ground_state": {"method": "r²SCAN+rVV10", "program": "dft", "energy_above_hull_meV_per_atom": 41, "magnetic_order": "ferromagnetic", "kind_of_order_is_decided_in_this_method": false}, "notes_on_the_results": {"notes": ["The plasma frequency is 2.36 eV along b, 2.29 at 3° from c and 1.41 at 3° from the normal to the bc plane, with a root mean square of 2.07.", "The resistivity times λ is 29.9 × 10⁻¹⁶ Ω m² along b, 33.5 at 4° from c and 67.5 at 4° from the normal to the bc plane, with a harmonic mean of 38.4.", "The mean plasma frequency is 1.54 eV for the majority spin and 1.38 eV for the minority spin, which add in squares. In these sums the two spins have 0.27 and 0.26 states per eV and atom, with root-mean-square velocities of 3.08 and 2.82 × 10⁵ m/s. With one relaxation time, the current's spin polarisation is 11%, in favour of the majority spin.", "The remaining notes are on the crystal's structure and ground state.", "The magnetic order is undecided, since the lowest states are too close to rank with confidence. DFT often gives a metal weak moments that the real one lacks, so this one's may not be real."]}, "run_times": {"this_property": ["r²SCAN+rVV10 single point with band energies, 8 runs (12 atoms, 288 k-points, spin-polarised): from 73 s (bands at 168 k-points) to 1.8 min (bands at 585 k-points) on 16 vCPUs (AMD EPYC), summing to 12 min.", "BoltzTraP2, band interpolation and Boltzmann transport, 4 runs (12 atoms): from 3 s (10 bands, 69 irreducible k-points) to 10 s (10 bands, 1,171 irreducible k-points) on 4 vCPUs (AMD EPYC), summing to 21 s.", "Together these used 3.3 vCPU-hours."]}}